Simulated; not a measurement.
{"formula": "GeO", "space_group": "Pmn2_1", "property": "electronic permittivity and Born charges", "method": {"name": "HSE06 perturbation theory, with the ions held, on the structure from r²SCAN+rVV10", "program": "dft", "known_error": "In our tests of HSE06 on 19 crystals without moments, the electronic permittivity was typically 2% from the measured one, and at worst 35% too low."}, "notes": ["The indices and the reflectance, at normal incidence, hold well below the gap and above the vibrations, and the polarisability is by Clausius and Mossotti's relation. A single permittivity is a mean over directions, and the single index and the reflectance follow from the mean electronic permittivity. The principal indices are listed lowest first, and the birefringence is their spread.", "Tensors have x along a and y in the plane of a and b, and a Born tensor is that of the atom at its site's listed position, with a row for each direction of the field.", "The structure's stability wasn't tested in HSE06.", "The remaining notes are on the crystal's structure and ground state.", "The gap in r²SCAN+rVV10 is typically 20 to 30% too narrow, by our tests."], "caution": "Some of these results are doubtful; see the notes after them.", "values": {"electronic_permittivity": 5.94, "refractive_index": 2.44, "principal_refractive_indices": [2.267, 2.491, 2.543], "birefringence": 0.276, "reflectance_below_the_gap": 0.175, "electronic_polarisability_Å3_per_formula_unit": 4.55, "electronic_permittivity_tensor": [[6.47, 0, 0], [0, 5.14, 0], [0, 0, 6.21]], "born_charges_e": [{"site": "Ge", "mean": 2.6, "tensor": [[2.82, 0, 0], [0, 2.43, -0.32], [0, -0.3, 2.56]]}, {"site": "O", "mean": -2.6, "tensor": [[-2.82, 0, 0], [0, -2.43, 1.14], [0, 1.91, -2.56]]}]}, "measured": ["Measured on GeO (amorphous): refractive index 1.78."], "structure": {"cell": {"a": 2.962, "b": 4.49, "c": 4.608}, "sites": [["Ge", "2a", 0, 0.2353, 0], ["O", "2a", 0, 0.988, 0.3402]], "relaxed_in": "r²SCAN+rVV10", "starting_structure": "a calculated one from the Alexandria database"}, "ground_state": {"method": "r²SCAN+rVV10", "program": "dft", "energy_above_hull_meV_per_atom": 212, "magnetic_order": "none"}, "notes_on_the_results": {"notes": ["Light that passes straight through the layers has indices of 2.491 and 2.543, which differ by 0.052.", "Where the gap without exact exchange is narrow or closed, as it is here, HSE06's electronic permittivity can be far off.", "The remaining notes are on the crystal's structure and ground state.", "Another structure of this formula, one built by analogy with a form of PbO, in space group Pca2_1, lies 42 meV per atom below the crystal."]}, "run_times": {"this_property": ["HSE06 single point (4 atoms, 72 k-points): 4 s on 16 vCPUs (AMD EPYC).", "HSE06 DFPT permittivity and Born charges with their ground state (4 atoms, 72 k-points, 896-point k-mesh for the field's response in a reduced basis, 2,160-point k-mesh for the sum of the electric susceptibility, 36-point k-mesh for the exact exchange in that response): 6.7 min on 16 vCPUs (Intel Xeon).", "Together these used 1.8 vCPU-hours."]}}